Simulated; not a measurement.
{"formula": "Sr7Ru4O19", "space_group": "C2/m", "property": "surface energy and work function", "of": {"face": "(1 0 0)", "termination": "2 O, with SrO at 0.80 Å beneath it as cut"}, "method": {"name": "r²SCAN on a slab", "program": "dft", "known_error": "In our r²SCAN tests on four faces of Fe and Ni, work functions were 0.25 to 1.0 eV too low, and Fe's mean surface energy matched measurement; other magnets' are untested."}, "notes": ["The slab was started in the crystal's magnetic order, and no other was tried at the face.", "The surface stress is rough: in our test on one face of a metal, it went from 0.8 to 1.9 N/m with the mesh and the thickness.", "The moments are sizes, for each element's outermost atoms, however deep those lie. Each is within a sphere whose radius is about 0.4 of its atom's shortest bond, so a change in that bond at the face changes the value by that alone.", "The cut isn't flat, but goes round some atoms.", "The cut breaks 24.4 Sr–O (2.65 to 2.73 Å) bonds per nm², for the two new faces together.", "The slab is bare and stoichiometric. A learned potential (PET-OMat) chose its cut and starting positions, from which r²SCAN relaxed it. A reconstruction may have been missed, and no other thickness was tried.", "The remaining notes are on the crystal's structure and ground state.", "Without a U, r²SCAN can turn an insulating oxide or halide with moments into a metal.", "r²SCAN can give a metal moments that are too large, or that the real one lacks, and can choose the wrong order."], "caution": "The crystal's structure or ground state is in some doubt; see the notes after the results.", "structure": {"cell": {"a": 13.576, "b": 5.548, "c": 10.345, "beta": 98.58}, "sites": [["Sr", "2a", 0, 0, 0], ["Sr", "4i", 0.0793, 0, 0.6687], ["Sr", "4i", 0.2988, 0, 0.9086], ["Sr", "4i", 0.3616, 0, 0.5495], ["Ru", "4i", 0.1729, 0, 0.2847], ["Ru", "4i", 0.4634, 0, 0.1783], ["O", "2b", 0, 0.5, 0], ["O", "4i", 0.1042, 0, 0.433], ["O", "4i", 0.1989, 0, 0.119], ["O", "4i", 0.4513, 0, 0.355], ["O", "8j", 0.0704, 0.2551, 0.216], ["O", "8j", 0.1276, 0.2558, 0.8748], ["O", "8j", 0.2405, 0.2605, 0.6518]], "relaxed_in": "r²SCAN", "starting_structure": "a guess, made by putting other elements into another crystal's structure, and relaxing or resizing it with learned potentials", "slab": {"atoms": 60, "thickness_A": 13.4, "surface_cell": {"a": 5.55, "b": 10.35, "gamma": 90.0}}}, "values": {"surface_energy_J_per_m2": 0.6, "work_function_eV": 5.14, "tensile_surface_stress_averaged_over_directions_N_per_m": 0.0, "outer_atoms_move_out_from_slab_middle_A": {"O": 0.0}, "moment_within_spheres_of_topmost_atoms_μB": {"Ru": 0.6}, "their_moment_within_spheres_in_the_crystal_μB": {"Ru": 0.77}}, "ground_state": {"method": "r²SCAN", "program": "dft", "energy_above_hull_meV_per_atom": 0, "magnetic_order": "antiferromagnetic"}, "notes_on_the_results": {"notes": ["The remaining notes are on the crystal's structure and ground state.", "The ground state leaves out spin–orbit coupling, which is strong on Ru, and can change or remove the moments, and with them the order and any gap."]}, "run_times": {"this_property": ["The learned potential PET-OMat, first guess at the structure, which DFT may not use (60 atoms): 17 s on 4 vCPUs (AMD EPYC).", "The learned potential PET-OMat, screening and relaxations of candidate slabs, 5 runs: from 10 s (at most 96 atoms) to 16 min (at most 169 atoms, 6 faces) on 16 vCPUs (AMD EPYC), summing to 29 min.", "r²SCAN relaxation in a fixed cell, 3 runs (spin-polarised, cell with vacuum): from 1.9 min (60 atoms, 21 k-points, 8 steps) to 7.7 min (120 atoms, 12 k-points, 9 steps) on 16 vCPUs (AMD EPYC), summing to 13 min.", "r²SCAN single point, 6 runs (spin-polarised): from 2.3 min (60 atoms, 40 k-points, cell with vacuum) to 7.9 min (120 atoms, 24 k-points, cell with vacuum) on 16 vCPUs (AMD EPYC), summing to 21 min.", "Together these used 17 vCPU-hours.", "These runs were for 3 cuts of its faces together."]}}